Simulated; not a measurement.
{"formula": "V5Si3", "space_group": "I4/mcm", "property": "phonon spectrum", "method": {"name": "harmonic phonons by finite displacements in r²SCAN", "program": "The DFT code for the forces and phonopy 4.13 for the interpolation, with our own scripts for the force constants and sums", "known_error": "In our tests on crystals that r²SCAN makes metals without moments, the entropy at 298 K was typically 2% from the measured one and at worst 13% too low (13 crystals), the highest optical frequency at Γ, without any longitudinal shift, typically 4% and at worst 14% (14), and the zone's boundary wasn't tested."}, "notes": ["The force constants are from frozen waves at 8 distinct wavevectors, on a superlattice that is at least 18 Å across.", "The electrons are smeared by 0.15 eV, which weakens any anomaly that comes from the Fermi surface.", "The sums over the modes are given whether or not the crystal survives to each temperature, and leave out anharmonicity, thermal expansion and the electrons' part.", "The k-points can move a metal's low modes far: in our tests a denser mesh raised one by half in one metal, and made a large imaginary one real in another.", "An instability that the Fermi surface causes between the calculated wavevectors could be missed, as could a weak one to a uniform strain.", "The Debye temperature is that of a Debye spectrum with the same mean frequency, and can lie far from the usual one, which rests on the sound waves.", "The dispersion's lines are in the reciprocal axes of the conventional cell, and run from Γ up to the wave that doubles the primitive cell. A point with * is interpolated, which is least sure for the lowest branches, and can make a real mode imaginary.", "Wavevectors q are in the reciprocal axes of the conventional cell. After ≡ comes the shortest equivalent one."], "structure": {"cell": {"a": 9.351, "c": 4.697}, "sites": [["V", "4b", 0, 0.5, 0.25], ["V", "16k", 0.0745, 0.2246, 0], ["Si", "4a", 0, 0, 0.25], ["Si", "8h", 0.1659, 0.6659, 0]], "relaxed_in": "r²SCAN", "starting_structure": "a measured one from the Crystallography Open Database"}, "values": {"has_imaginary_modes": false, "highest_frequency_cm-1": 558, "optical_frequencies_at_gamma_cm-1": [125, 125, 167, 185, 185, 189, 198, 198, 210, 227, 231, 231, 231, 238, 239, 250, 250, 253, 256, 256, 258, 259, 261, 263, 289, 296, 296, 299, 309, 318, 318, 326, 384, 385, 385, 408, 408, 420, 420, 431, 437, 438, 450, 450, 556], "frequencies_at_zone_boundary_cm-1": {"q = (1/2, 1/2, 0)": [102, 103, 120, 132, 140, 159, 163, 174, 180, 190, 190, 201, 207, 211, 227, 228, 232, 242, 243, 248, 249, 258, 261, 263, 265, 266, 268, 282, 287, 292, 297, 319, 327, 329, 334, 385, 385, 410, 412, 418, 420, 421, 422, 431, 441, 442, 446, 558], "q = (0, 0, 1) ≡ (1, 0, 0)": [122, 133, 136, 136, 138, 143, 143, 169, 169, 178, 181, 181, 190, 231, 238, 238, 238, 243, 243, 246, 246, 253, 259, 263, 263, 278, 285, 285, 296, 299, 315, 323, 323, 329, 340, 384, 384, 393, 397, 397, 402, 420, 420, 439, 448, 458, 458, 555], "q = (1/2, 0, 1/2)": [151, 151, 163, 163, 167, 167, 179, 179, 193, 193, 210, 210, 220, 220, 226, 226, 239, 239, 244, 244, 246, 246, 247, 247, 263, 263, 280, 280, 284, 284, 304, 304, 319, 319, 399, 399, 403, 403, 407, 407, 428, 428, 438, 438, 450, 450, 462, 462]}, "dispersion_cm-1": {"(ζ, 0, 0)": {"ζ = 0": [0, 0, 0, 125, 125, 167, 185, 185, 189, 198, 198, 210, 227, 231, 231, 231, 238, 239, 250, 250, 253, 256, 256, 258, 259, 261, 263, 289, 296, 296, 299, 309, 318, 318, 326, 384, 385, 385, 408, 408, 420, 420, 431, 437, 438, 450, 450, 556], "ζ = 1/2*": [79, 86, 124, 140, 146, 163, 168, 168, 173, 179, 186, 206, 212, 215, 217, 226, 229, 247, 253, 254, 254, 257, 262, 263, 265, 267, 278, 284, 293, 295, 300, 320, 325, 325, 328, 385, 385, 393, 398, 420, 420, 426, 426, 431, 440, 450, 450, 557], "ζ = 1": [122, 133, 136, 136, 138, 143, 143, 169, 169, 178, 181, 181, 190, 231, 238, 238, 238, 243, 243, 246, 246, 253, 259, 263, 263, 278, 285, 285, 296, 299, 315, 323, 323, 329, 340, 384, 384, 393, 397, 397, 402, 420, 420, 439, 448, 458, 458, 555]}, "(ζ, ζ, 0)": {"ζ = 0": [0, 0, 0, 125, 125, 167, 185, 185, 189, 198, 198, 210, 227, 231, 231, 231, 238, 239, 250, 250, 253, 256, 256, 258, 259, 261, 263, 289, 296, 296, 299, 309, 318, 318, 326, 384, 385, 385, 408, 408, 420, 420, 431, 437, 438, 450, 450, 556], "ζ = 1/4*": [57, 66, 105, 126, 130, 160, 169, 179, 193, 194, 195, 196, 211, 217, 225, 232, 244, 249, 249, 251, 252, 253, 259, 261, 263, 265, 270, 286, 290, 291, 294, 319, 323, 324, 327, 385, 385, 396, 405, 415, 419, 422, 430, 435, 442, 445, 447, 557], "ζ = 1/2": [102, 103, 120, 132, 140, 159, 163, 174, 180, 190, 190, 201, 207, 211, 227, 228, 232, 242, 243, 248, 249, 258, 261, 263, 265, 266, 268, 282, 287, 292, 297, 319, 327, 329, 334, 385, 385, 410, 412, 418, 420, 421, 422, 431, 441, 442, 446, 558]}, "(0, 0, ζ)": {"ζ = 0": [0, 0, 0, 125, 125, 167, 185, 185, 189, 198, 198, 210, 227, 231, 231, 231, 238, 239, 250, 250, 253, 256, 256, 258, 259, 261, 263, 289, 296, 296, 299, 309, 318, 318, 326, 384, 385, 385, 408, 408, 420, 420, 431, 437, 438, 450, 450, 556], "ζ = 1/2*": [135, 135, 159, 162, 162, 173, 173, 179, 197, 197, 200, 212, 221, 221, 224, 232, 233, 238, 242, 242, 249, 254, 256, 256, 258, 271, 279, 279, 285, 285, 302, 315, 315, 316, 394, 400, 400, 405, 405, 409, 409, 424, 438, 446, 455, 455, 461, 464], "ζ = 1": [122, 133, 136, 136, 138, 143, 143, 169, 169, 178, 181, 181, 190, 231, 238, 238, 238, 243, 243, 246, 246, 253, 259, 263, 263, 278, 285, 285, 296, 299, 315, 323, 323, 329, 340, 384, 384, 393, 397, 397, 402, 420, 420, 439, 448, 458, 458, 555]}}, "density_of_states": {"bin_width_cm-1": 40, "percent_of_modes": [0, 0, 2, 7, 13, 14, 20, 11, 4, 6, 14, 6, 1, 1]}, "mean_frequency_cm-1": 286, "mean_frequency_by_element_cm-1": {"V": 247, "Si": 349}, "debye_temperature_of_the_mean_frequency_K": 548, "widest_gap_cm-1": 0, "zero_point_energy_meV_per_atom": 53.1, "vibrational_free_energy_meV_per_atom": {"50 K": 53, "100 K": 52, "200 K": 43, "298 K": 26, "600 K": -66, "1000 K": -246}, "vibrational_entropy_J_per_K_mol_atoms": {"50 K": 0.5, "100 K": 3.8, "200 K": 13.0, "298 K": 20.8, "600 K": 36.7, "1000 K": 49.1}, "isochoric_heat_capacity_J_per_K_mol_atoms": {"50 K": 1.8, "100 K": 8.6, "200 K": 17.6, "298 K": 21.1, "600 K": 23.9, "1000 K": 24.6}, "isochoric_specific_heat_at_298_K_J_per_g_K": 0.498, "mean_on_site_force_constant_N_per_m": {"V": 202, "Si": 222}, "rms_displacement_along_one_axis_at_298_K_Å": {"V": 0.06, "Si": 0.064}, "rms_displacement_along_one_axis_at_0_K_Å": {"V": 0.039, "Si": 0.045}, "rms_displacement_by_axis_at_298_K_Å": {"V": {"c": 0.063, "perpendicular to c": 0.058}, "Si": {"c": 0.071, "perpendicular to c": 0.06}}}, "measured": ["Measured on V5Si3 (I4/mcm): Debye temperature 345 K (film, Bloch-Grüneisen fit with parallel resistor, resistivity fit).", "Measured on V5Si3 (I4/mcm): Debye temperature 345 K (film, from parallel-resistor fit to resistivity curve, Bloch-Grüneisen resistivity fit).", "Measured: heat capacity 204.44 J/(mol K), or 25.555 J/(K·mol of atoms) (298 K).", "Measured: heat capacity 171.12 J/(mol K), or 21.39 J/(K·mol of atoms) (298.15 K).", "Measured: standard entropy 208.78 J/(mol K) (298 K)."], "ground_state": {"method": "r²SCAN", "program": "dft", "energy_above_hull_meV_per_atom": 0, "magnetic_order": "none"}, "notes_on_the_results": {"notes": ["The zone's boundary is listed only where a wave doubles the cell. The softest mode there has 74% of its kinetic energy on V and 26% on Si, and moves the atoms mostly along c.", "The spectrum has no gap wider than 6 cm⁻¹."]}, "run_times": {"this_property": ["r²SCAN single point, 65 runs: from 13 s (16 atoms, 648 k-points) to 21 min (96 atoms, 108 k-points) on 16 vCPUs, summing to 8.8 h.", "phonopy, phonon spectrum and thermal properties from given force constants (16 atoms): 3 s on 4 vCPUs (AMD EPYC).", "phonopy, phonon density of states from given force constants (16 atoms): 2 s on 4 vCPUs (AMD EPYC).", "phonopy, phonon dispersion from given force constants (16 atoms): 1 s on 4 vCPUs (AMD EPYC).", "Together these used 141 vCPU-hours."]}}